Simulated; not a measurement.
{"formula": "Y3CuGeS7", "space_group": "P6_3", "property": "point defect", "of": {"defect": "Al on Ge's site"}, "method": {"name": "HSE06 supercell at one k-point, with the atoms held where r²SCAN left them after a search in PBEsol, and corrected for its size", "program": "VASP 6.6.1, with our DFT code for the band gap and the permittivities, and pydefect 0.10.1 for the correction", "known_error": "Only two deep acceptors' levels were checked, which were 0.06 and 0.13 eV deeper than measured; it binds localised holes less deeply than our study in r²SCAN, by up to 2 eV in the widest gaps."}, "notes": ["Charges from +1 to −1 were calculated, in a supercell of 48 atoms whose images lie 9.8 Å apart. There, at one mean-value k-point, away from Γ, VASP relaxed eight defect structures with PBEsol, and then, with r²SCAN, the best at each charge that the defect held. A relaxation stops, often at its first step in the second functional, once it is predicted to gain under 4 meV more in the first or 8 meV in the second, and that gain is counted. One that runs out of steps may have up to 50 meV left. The size correction (after Kumagai and Oba) uses a static permittivity of 14.6 to 16.4 by axis.", "Only the nearest neighbours are listed, so longer bonds may be left out.", "The remaining notes are on the crystal's structure and ground state.", "r²SCAN puts Cu's and Ag's filled d levels too high, so such a compound's gap is typically 0.6 to 1.1 eV too narrow, and can close."], "caution": "Some of these results are doubtful; see the notes after them.", "values": {"host_band_gap_eV": 2.86, "stable_charges": [0, -1], "further_charges_may_be_stable": true, "transition_levels": [{"charges": "0/-1", "above_valence_band_eV": null, "below_conduction_band_eV": null}]}, "structure": {"cell": {"a": 9.844, "c": 5.855}, "sites": [["Y", "6c", 0.1359, 0.3582, 0], ["Cu", "2a", 0, 0, 0.0673], ["Ge", "2b", "1/3", "2/3", 0.4185], ["S", "2b", "1/3", "2/3", 0.7929], ["S", "6c", 0.0987, 0.577, 0.2593], ["S", "6c", 0.1013, 0.2581, 0.5462]], "relaxed_in": "r²SCAN", "starting_structure": "a calculated one from the Materials Project"}, "ground_state": {"method": "r²SCAN", "program": "our DFT code", "energy_above_hull_meV_per_atom": 0, "magnetic_order": "none"}, "notes_on_the_results": {"notes": ["VASP then ran HSE06 on two of the defect's structures and on the perfect cell, with the atoms held. Those are the states that were stable in r²SCAN or might become so, and the hybrid hasn't tested any other charge. The valence-band top is the perfect cell's highest level, moved by r²SCAN's step from its k-point to the true top, and the gap of 2.9 eV is HSE06's by our DFT code.", "As the Fermi level rises through the gap, the defect's charge goes from 0 to −1. (0/−1) isn't settled: at a charge of 0, the study in r²SCAN, with self-interaction taken out, traps its hole, and the hybrid binds it less than that study does, and by under 0.6 eV if at all, on a structure from that study. It isn't known whether the defect can turn positive.", "Counting from the valence-band top, the study from r²SCAN's energies, in the same gap, has (0/−1) at 0.36 eV. That study's energy at a charge of 0 isn't plain r²SCAN's, whose self-interaction tends to spread a carrier. The trapped hole's energy is taken from its orbital, as calculated in the same structure without that carrier.", "At a charge of −1, it has 4 S at 2.20 to 2.24 Å, where Ge had 4 S at 2.19 to 2.22 Å.", "With self-interaction taken out, the study in r²SCAN traps a hole 0.36 eV from the valence-band top, at a charge of 0. Methods can differ by half an eV or more on such a carrier, even on one structure.", "These further numbers aren't settled. A state at a charge of 0 isn't counted, since a carrier is bound less than in r²SCAN with its self-interaction taken out. If it is counted, then by HSE06's own states, at 0 and −1, (0/−1) lies 0.25 eV above the valence-band top. The energy of so spread a hole depends on the cell. At its one k-point, the perfect crystal's highest filled level lies 0.16 eV below the valence-band top, and the hole gains up to 0.13 eV by exchange with itself.", "No starting structure put a second hole into the first one's distortion, so a state with two may lie lower than any here, which would deepen its level or add one.", "HSE06 often makes so wide a gap too narrow, by a few tenths of an eV or, in the widest, by over 2 eV, so levels may lie further from one edge or both than is given, and one just inside the true gap may be missed."]}, "run_times": {"this_property": ["Our DFT code, r²SCAN single point (24 atoms, 36 k-points): 18 s on 4 vCPUs (AMD EPYC).", "Our DFT code, HSE06 single point with band energies (24 atoms, 36 k-points, bands at 3 k-points): 3.8 min on 16 vCPUs (AMD EPYC).", "Our DFT code, r²SCAN single point with band energies (24 atoms, 45 k-points, bands at 4 k-points): 28 s on 4 vCPUs (AMD EPYC).", "Our DFT code, r²SCAN DFPT Γ-point phonons, permittivity and Born charges with their ground state (24 atoms, 45 k-points, further k-points of its own for the field's response): 2.0 min on 16 vCPUs (AMD EPYC).", "pydefect, finite-size charge corrections, 12 runs: 2 to 4 s each on 4 vCPUs, summing to 36 s.", "Its runs, timed or not, include those on the perfect crystal, and the semilocal search for the defect's structures."]}}